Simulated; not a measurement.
{"formula": "RuAgSn4", "space_group": "I4/mcm", "property": "Mössbauer parameters", "of": {"nucleus": "99Ru"}, "method": {"name": "r²SCAN", "program": "dft", "known_error": "In our tests its isomer shifts missed 11 measured ones by 0.06 mm/s on average, of a range of 1.9."}, "notes": ["The parameters are for atoms at rest. Velocities are for the γ ray of 89.4 keV. The coupling is eQVzz, for the excited level's tabulated quadrupole moment Q of +231 mb (Stone, IAEA, INDC(NDS)-0833, 2021).", "The isomer shift is against Ru metal, from the density at the nucleus by a straight line that is fitted to the measured shifts of 11 sites. Four of those are complex ions, which we calculated in salts of our own choice. We haven't compared this nucleus's calculated couplings with measured ones.", "Spin–orbit coupling is left out, which can move the gradients at and beside Sn. In our tests it moved some heavy elements' by next to nothing, and Bi's in Bi₂Se₃ by over half.", "The remaining notes are on the crystal's structure and ground state.", "r²SCAN puts grey tin, the reference for Sn, about 0.1 eV per atom too far below white tin, the metal (against the real difference in Mehl et al., arXiv:2010.07168). So a metal's formation energy can be about 0.1 eV too high for each Sn atom, as our fit to measured intermetallics also finds, with a wide scatter. That changes its energy above the hull only where elemental Sn is a competing phase."], "caution": "Some of these results are doubtful; see the notes after them.", "structure": {"cell": {"a": 6.698, "c": 11.449}, "sites": [["Ru", "4a", 0, 0, 0.25], ["Ag", "4c", 0, 0, 0], ["Sn", "16l", 0.1568, 0.6568, 0.1402]], "relaxed_in": "r²SCAN", "starting_structure": "a calculated one, made by putting other elements into a structure from the Materials Project or the Crystallography Open Database and relaxing it with the learned potential PET-OMat"}, "values": {"sites": {"Ru": {"isomer_shift_mm_per_s": -0.68, "quadrupole_coupling_mm_per_s": 0.11, "Vzz_1e21_V_per_m2": 1.38, "asymmetry": 0, "Vzz_axis": "along c (towards a neighbouring Ag)"}}}, "ground_state": {"method": "r²SCAN", "program": "dft", "energy_above_hull_meV_per_atom": 56, "magnetic_order": "none"}, "notes_on_the_results": {"notes": ["At Ru, a coarser mesh of k-points changes the quadrupole coupling by 0.01 mm/s.", "By Löwdin's projections, Ru's d orbitals hold 7.63 electrons, and dxy + dx²−y² − (dxz + dyz)/2 − dz² is −0.09, with z along the axis of Vzz. These counts move charge from anions to cations, so they compare only between sites with like neighbours, and to about 0.03 electron. A positive imbalance makes Vzz more positive, but uneven p orbitals, which aren't counted, often outweigh it."]}, "run_times": {"this_property": ["r²SCAN single point with electric field gradients (12 atoms, 800 k-points): 13 s on 16 vCPUs (AMD EPYC).", "r²SCAN single point with electric field gradients (12 atoms, 432 k-points): 25 s on 4 vCPUs (AMD EPYC).", "r²SCAN single point (12 atoms, 432 k-points): 37 s on 4 vCPUs (AMD EPYC).", "Together these used 7.6 vCPU-minutes."]}}